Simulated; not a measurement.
{"formula": "Eu2VSbO7", "space_group": "Ima2", "property": "relaxed structure and formation energy", "method": {"name": "r²SCAN", "program": "dft", "known_error": "On oxides and halides in our tests, it missed measured formation enthalpies by 0.07 eV per atom and volumes by 1% on average. Its competing phases and elements may have used any of our builds. Put on one zero, their energies agreed within 0.13 meV per atom in nine of ten, but about one magnetic run in fifty ended in another state."}, "notes": ["A learned potential took the relaxation's first steps, and DFT finished it. No distortion of lower symmetry was looked for, except any that an order of spins or orbitals brings, so the crystal may be unstable against one.", "The values with spin–orbit coupling rest on a further run, with no atom moved and the spins started along c. All the others leave it out.", "The hull is built from a list of measured and predicted phases of these elements, in the same method. Most of those were relaxed by a learned potential and then loosely by DFT, which in a few left the potential's cell as it was.", "In our tests the cohesive energies of 22 transition metals missed by 0.4 eV per atom on average, and a compound carries its elements' errors in proportion.", "The states at the Fermi level are averaged over about 0.1 eV.", "A label such as Eu1 counts that element's sites, in the structure's order.", "Our list of phases has no other structure of this formula, so none was compared.", "r²SCAN can make the volume of a compound of divalent Eu 5% too small. It also binds trivalent Eu too weakly, by about 0.6 eV for each Eu atom beyond its usual error, in our test against measurement.", "r²SCAN can give a metal moments that are too large, or that the real one lacks, and can choose the wrong order."], "caution": "Some of these results are doubtful; see the notes after them.", "values": {"formation_energy_eV_per_atom": -2.716, "energy_above_hull_meV_per_atom": 13, "cohesive_energy_eV_per_atom": 5.58, "band_gap_eV": 0.0, "states_at_fermi_level_per_eV_per_atom": 0.92, "unenhanced_sommerfeld_coefficient_mJ_per_K2_per_mol_of_atoms": 2.16, "density_g_per_cm3": 7.03, "volume_Å3_per_atom": 12.65, "magnetic_order": "ferromagnetic", "kind_of_order_is_decided_in_this_method": true, "net_moment_μB_per_formula_unit": 14.0, "formation_energy_with_spin_orbit_eV_per_atom": -2.721, "band_gap_with_spin_orbit_eV": 0.0, "states_at_fermi_level_with_spin_orbit_per_eV_per_atom": 0.88, "dimensions_of_bonding": 3, "is_polar": true, "nearest_neighbours_Å": {"V–O": 1.78, "Sb–O": 1.98, "Eu–O": 2.24}, "neighbours": {"Eu1 and Eu2": "8 O (2 at 2.24 to 2.25 and 6 at 2.55 to 2.66 Å, the nearest two 180° apart)", "V": "6 O (1 at 1.78 and 5 at 2.00 to 2.10 Å) [VO₆ octahedron, uneven bonds, angles 83 to 97°]", "Sb": "6 O (4 at 1.98 and 2 at 2.01 Å) [SbO₆ octahedron, angles 85 to 96°]", "O1": "2 Sb at 2.01 Å (133° apart) and 2 Eu at 2.55 and 2.56 Å", "O2": "4 Eu (2 at 2.24 and 2 at 2.25 Å)", "O3": "2 V at 1.78 and 2.10 Å (139° apart) and 2 Eu at 2.66 Å", "O4 and O5": "1 Sb at 1.98 Å, 1 V at 2.00 to 2.01 Å (Sb–O–V 132 to 136°) and 2 Eu at 2.56 to 2.60 Å"}, "shortest_distances_of_other_pairs_Å": {"Eu–V": 3.58, "Eu–Sb": 3.63, "Eu–Eu": 3.63, "V–Sb": 3.63, "V–V": 3.63, "Sb–Sb": 3.7}, "lowest_mixture_of_other_formulas": [{"formula": "Eu5Sb3O14", "space_group": "R-3m", "share_of_atoms": 0.4, "formation_energy_eV_per_atom": -2.626, "structure_is_by_analogy": true}, {"formula": "Eu2V2O7", "space_group": "P-1", "share_of_atoms": 0.4, "formation_energy_eV_per_atom": -3.063, "structure_is_by_analogy": true}, {"formula": "EuVO4", "space_group": "I4_1/amd", "share_of_atoms": 0.109, "formation_energy_eV_per_atom": -2.981, "structure_is_from": "the Materials Project"}, {"formula": "Sb2O3", "space_group": "Fd-3m", "share_of_atoms": 0.091, "formation_energy_eV_per_atom": -1.406, "structure_is_from": "the Materials Project"}], "energy_above_that_mixture_meV_per_atom": 13}, "structure": {"cell": {"a": 7.391, "b": 10.363, "c": 7.266}, "sites": [["Eu", "4a", 0, 0, 0], ["Eu", "4b", 0.25, 0.2496, 0.2504], ["V", "4b", 0.25, 0.7463, 0.7333], ["Sb", "4a", 0, 0, 0.5], ["O", "4b", 0.25, 0.0767, 0.5007], ["O", "4b", 0.25, 0.1231, -0.0002], ["O", "4b", 0.25, 0.6844, 0.5043], ["O", "8c", 0.0474, 0.6258, 0.8004], ["O", "8c", 0.0514, 0.625, 0.2]], "relaxed_in": "r²SCAN", "before_relaxation": {"source": "a guess, made by putting other elements into another crystal's structure, and relaxing or resizing it with learned potentials", "space_group": "Ima2", "cell": {"a": 7.38, "b": 10.345, "c": 7.269}, "sites": [["Eu", "4a", 0, 0, 0], ["Eu", "4b", 0.25, 0.2497, 0.2506], ["V", "4b", 0.25, 0.7463, 0.7334], ["Sb", "4a", 0, 0, 0.5], ["O", "4b", 0.25, 0.0765, 0.5011], ["O", "4b", 0.25, 0.1238, 0.0001], ["O", "4b", 0.25, 0.6827, 0.504], ["O", "8c", 0.0476, 0.6256, 0.8008], ["O", "8c", 0.0508, 0.6254, 0.1994]]}}, "notes_on_the_results": {"notes": ["Through its 8 O, Eu1 shares edges with 6 Eu, 4 V and 2 Sb. Through its 8 O, Eu2 shares edges with 6 Eu, 2 V and 4 Sb. Through its 6 O, V shares edges with 6 Eu, and corners with 2 V (V–O–V 139°) and 4 Sb. Through its 6 O, Sb shares edges with 6 Eu, and corners with 4 V and 2 Sb (Sb–O–Sb 133°).", "The formation energy is relative to distorted bcc Eu (antiferromagnetic in r²SCAN), bcc V, rhombohedral Sb and O₂ molecules.", "The relaxed crystal is itself among the listed phases, one built by analogy with a form of Gd₂CrSbO₇.", "Its Eu has a moment of about 6 μB, which marks it as trivalent, or nearly so. The real trivalent ion has no moment in its ground state, since its orbital moment, which is left out here, cancels its spin. r²SCAN also puts its one empty majority-spin 4f level at or just above the Fermi level, which closes any real gap or makes it far too narrow.", "Its Fermi level lies about 0.1 eV above a gap of about 0.4 eV, with 2 electrons between them for every 22 atoms. r²SCAN puts europium's filled 4f states too high, which often closes a gap, and then makes its magnetic order unreliable. In that functional the crystal's electrons nearly fill whole bands, so the real one may well be a semiconductor."]}, "run_times": {"relaxation_and_ground_state": ["The learned potential PET-OMat, first guess at the structure, which DFT may not use (22 atoms): 12 s on 4 vCPUs (AMD EPYC).", "r²SCAN single point, 6 runs (22 atoms, spin-polarised): from 57 s (4×4×4 k-mesh, light settings) to 68 s (72 k-points, light settings) on 4 vCPUs (Intel Xeon), summing to 6.3 min.", "r²SCAN single point, 11 runs (spin-polarised): from 11 s (44 atoms, 36 k-points, light settings) to 66 s (22 atoms, 7×7×7 k-mesh) on 16 vCPUs, summing to 6.5 min.", "r²SCAN relaxation, 2 runs (22 atoms, spin-polarised): 82 s (5×5×5 k-mesh, 7 steps) and 5.6 min (7×7×7 k-mesh, 8 steps) on 16 vCPUs (Intel Xeon).", "r²SCAN single point with band energies, 2 runs (22 atoms, 7×7×7 k-mesh, spin-polarised): 96 s (bands at 27 k-points) and 3.0 min (bands at 153 k-points) on 16 vCPUs (Intel Xeon).", "r²SCAN single point with density of states (22 atoms, 4×4×4 k-mesh, 8×8×8 k-mesh for the density of states, spin-polarised): 21 s on 16 vCPUs (AMD EPYC).", "r²SCAN+SOC single point with density of states (22 atoms, 4×4×4 k-mesh, 8×8×8 k-mesh for the density of states): 3.8 min on 16 vCPUs (Intel Xeon).", "Together these used 6.3 vCPU-hours."]}}